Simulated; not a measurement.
{"formula": "Y3CoAl", "space_group": "C2/m", "property": "magnetic moments under pressure", "method": {"name": "r²SCAN, from cells of slightly less and more volume with the shape and atoms relaxed, at 0 K", "program": "dft", "known_error": "In our tests of r²SCAN on three strongly magnetic metals, the net moment's fall with pressure was within 12% of the measured one in two of them, but three times too small in YFe₂, and in 29 crystals whose d ln m/d ln V was 1 or more, another meta-GGA found no magnetic order in half, and typically differed by a factor of two in the rest."}, "notes": ["The remaining notes are on the crystal's structure and ground state.", "r²SCAN puts the magnetic metals Cr, Fe and Co too low in energy beside many of their compounds, so one that has been made can seem unstable, most of all where that element is among its competing phases.", "r²SCAN can give a metal moments that are too large, or that the real one lacks, and can choose the wrong order."], "caution": "Some of these results are doubtful; see the notes after them.", "structure": {"cell": {"a": 10.072, "b": 6.352, "c": 8.623, "beta": 115.81}, "sites": [["Y", "4i", 0.0199, 0, 0.2276], ["Y", "4i", 0.2986, 0, 0.6702], ["Y", "4i", 0.3147, 0, 0.1333], ["Co", "4g", 0, 0.32, 0], ["Al", "4h", 0, 0.2944, 0.5]], "relaxed_in": "r²SCAN", "starting_structure": "a calculated one from the Alexandria database"}, "values": {"log_moment_slope_with_log_volume": 2.99, "hydrostatic_bulk_modulus_GPa": 49.2}, "ground_state": {"method": "r²SCAN", "program": "dft", "energy_above_hull_meV_per_atom": 90, "magnetic_order": "antiferromagnetic"}, "notes_on_the_results": {"notes": ["With 2% less and more volume (steps of 0.02 in ln V), and the shape and atoms relaxed, in the same magnetic order, the pressure changes by +1.01 and −0.96 GPa, which is a bulk modulus of 49.2 GPa. Each 1% of volume changes a by 0.51%, b by 0.28% and c by 0.12%, and the angles too.", "The integral of the spin density's size, which is 0.47 μB per atom, changes by −6.00% when squeezed and by +5.95% when stretched, so d ln m/d ln V is 2.99.", "Its elastic constants didn't settle whether the structure is mechanically stable, and these results are for it with its symmetry kept."]}, "run_times": {"this_property": ["r²SCAN relaxation in a fixed cell, 9 runs (20 atoms, 192 k-points, spin-polarised): from 1.8 min (3 steps) to 4.5 min (4 steps) on 16 vCPUs (Intel Xeon), summing to 28 min."]}}